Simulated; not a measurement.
{"formula": "Ra2YUO6", "space_group": "I4/m", "property": "effective masses", "method": {"name": "r²SCAN+U without spin–orbit coupling or phonons, as the bare bands' conductivity masses, averaged over each edge's carriers at 300 K", "program": "The DFT code and BoltzTraP2 26.3.1"}, "notes": ["A carrier's mass is the harmonic mean over directions.", "The distance to the next band is the least at one k-point, among the states within 0.1 eV of the edge.", "The masses are averaged over magnetic domains.", "The moments are held in their order, which a real crystal may have lost at 300 K. Another order, even of nearly the same energy, can halve or double a heavy mass.", "Values are capped at 50 mₑ. A heavier mass is only rough, and the interpolation's noise can make it far too light.", "These masses can depend strongly on the U, and with the same U two codes differed by a quarter in one of our tests. Real carriers in such a crystal may hop as small polarons, which are left out.", "In reality an actinide's 5f bands are much changed by spin–orbit coupling and by correlation, which are left out, so the figures for any edge that is made of them are only a rough guide.", "The remaining notes are on the crystal's structure and ground state.", "Nearly all the compounds of Ra from which the hull is built are copies of like elements' compounds, so a missing competing phase is likelier than usual.", "The ground state's moments on uranium are the spins alone, without the orbital moments that spin–orbit coupling brings. The real moments on uranium, and their order, may be quite different, or they may vanish.", "In our tests on UO₂, CeO₂ and CeF₃, the gap in r²SCAN+U was about 1 to 3 eV too narrow (against the measured gaps in Chen and Kaltsoyannis, J. Phys. Chem. C 126, 11426, 2022; Lukens et al., Chemical Science, 2023; and Itoh et al., Journal of Luminescence, 2009).", "With spin–orbit coupling a gap in r²SCAN+U is usually too narrow, so it needn't be nearer the real one than the gap without.", "r²SCAN+U can choose the wrong magnetic order, or give one to a crystal that really has none."], "caution": "Some of these results are doubtful; see the notes after them.", "values": {"electron_mass_mₑ": 4.2, "electron_masses_by_direction_mₑ": {"in the ab plane": 4.5, "along c": 3.8}, "electron_density_of_states_mass_mₑ": 7.8, "effective_density_of_conduction_states_at_300_K_per_cm3": 5.5e+20, "distance_to_the_next_conduction_band_of_its_spin_eV": 0.02, "hole_mass_mₑ": "over 50", "hole_masses_by_direction_mₑ": {"in the ab plane": "over 50", "along c": "over 50"}, "hole_density_of_states_mass_mₑ": 31, "effective_density_of_valence_states_at_300_K_per_cm3": 4.4e+21, "distance_to_the_next_valence_band_of_its_spin_eV": 1.33}, "structure": {"cell": {"a": 6.212, "c": 8.85}, "sites": [["Ra", "4d", 0, 0.5, 0.25], ["Y", "2a", 0, 0, 0], ["U", "2b", 0, 0, 0.5], ["O", "4e", 0, 0, 0.2557], ["O", "8h", 0.2253, 0.2865, 0]], "relaxed_in": "r²SCAN+U (U = 1 eV on uranium)", "starting_structure": "a guess, made by putting other elements into another crystal's structure, with its cell estimated from like compounds, by learned potentials and a fit to DFT's volumes"}, "ground_state": {"method": "r²SCAN+U", "program": "dft", "energy_above_hull_meV_per_atom": 0, "magnetic_order": "antiferromagnetic", "kind_of_order_is_decided_in_this_method": false}, "notes_on_the_results": {"notes": ["Holes: 570 mₑ in the ab plane and 650 along c, with a harmonic mean of 600. Their density-of-states mass, with all bands and valleys, is 31.2 mₑ. At the edge's own wavevector, the next band of its spin lies 1.35 eV lower. Among the states within 0.1 eV of the edge, that vertical distance falls to about 1.33 eV.", "The magnetic cell is twice as large as the crystal's primitive cell. That folds the bands, so the next band can be the same one, brought from another wavevector.", "The remaining notes are on the crystal's structure and ground state.", "The magnetic order is undecided, since the lowest states are too close to rank with confidence.", "The gap depends on the order: in r²SCAN+U and on the same k-points, another state, with a net moment of 1.0 μB per formula unit, has a gap that is 0.06 eV narrower."], "on_the_method": {"known_error": "We have no test on magnets or on bands as narrow as its electrons' and holes', whose masses depend strongly on the functional and the U, and whose real carriers often hop as small polarons."}}, "run_times": {"this_property": ["r²SCAN+U single point with band energies, 6 runs (20 atoms, 108 k-points, spin-polarised): from 23 s (bands at 1 k-point) to 6.0 min (bands at 320 k-points) on 16 vCPUs, summing to 17 min.", "BoltzTraP2, band interpolation and Boltzmann transport (20 atoms, 20 bands, 556 irreducible k-points): 10 s on 4 vCPUs (AMD EPYC).", "Together these used 4.6 vCPU-hours."]}}